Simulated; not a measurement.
{"formula": "BaCa2F6", "space_group": "C2/m", "property": "Bader charges", "method": {"name": "r²SCAN, with Bader's analysis of the density", "program": "our DFT code", "known_error": "In our tests on over 100 crystals, our DFT code's and VASP's mean charges of an element differed by 0.01 e in the median, and by about 0.3 e at most, in perchlorates, where our DFT code's match a calculation with all the electrons."}, "notes": ["A Bader charge is not an oxidation state: in a salt it's usually smaller, and in an alloy it also counts how the atoms share the space.", "Our own script averages the atoms' charges, and gives any maximum of the density on a bond between two like atoms of a non-metal or metalloid to those atoms.", "The remaining notes are on the crystal's structure and ground state.", "The gap of a halide in r²SCAN is typically 25 to 35% too narrow, by our tests."], "structure": {"cell": {"a": 11.56, "b": 4.328, "c": 7.961, "beta": 119.57}, "sites": [["Ba", "2a", 0, 0, 0], ["Ca", "4i", 0.1757, 0, 0.6037], ["F", "4i", 0.0165, 0, 0.6836], ["F", "4i", 0.2668, 0, 0.3993], ["F", "4i", 0.3519, 0, 0.8931]], "relaxed_in": "r²SCAN", "starting_structure": "a calculated one from the Alexandria database"}, "values": {"mean_charges_e": {"Ba": 1.74, "Ca": 1.67, "F": -0.85}, "mean_basin_volumes_Å3": {"Ba": 25.4, "Ca": 12.2, "F": 18.2}}, "ground_state": {"method": "r²SCAN", "program": "our DFT code", "energy_above_hull_meV_per_atom": 98, "magnetic_order": "none"}, "notes_on_the_results": {"notes": ["The basins leave out 8% of the cell, where the density is under 0.001 electrons per bohr³."]}, "run_times": {"this_property": ["Our DFT code, r²SCAN single point with Bader charges (9 atoms, 240 k-points): 16 s on 4 vCPUs (AMD EPYC)."]}}